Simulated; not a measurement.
{"formula": "TiCoSb", "space_group": "F-43m", "property": "the elastic constants, and the bulk, shear and Young's moduli", "method": {"name": "small strains, starting from the crystal as relaxed in LDA", "program": "our DFT code", "run_in": "LDA", "as_run": ["Our DFT code strained the relaxed crystal, in LDA."], "in_general": "The cell is strained slightly along each independent direction, its atoms are relaxed, and the elastic constants are read from the stresses, in the ground state's own method and magnetic order. The moduli are Hill's means for a dense polycrystal at 0 K. They say how a perfect crystal gives at first, and nothing of when it yields or breaks. Our DFT code, VASP or ABINIT gives the forces and stresses, and our own scripts fit the constants to them. Outside our DFT code they also relax the atoms, and they correct VASP's stress for its cutoff."}, "notes": ["Our DFT code strained the relaxed crystal, in LDA."], "structure": {"cell": {"a": 5.765}, "sites": [["Ti", "4a", 0, 0, 0], ["Co", "4c", 0.25, 0.25, 0.25], ["Sb", "4b", 0.5, 0.5, 0.5]], "relaxed_in": "LDA", "starting_structure": "a calculated one from the Materials Project"}, "values": {"bulk_modulus_in_GPa": 168, "shear_modulus_in_GPa": 85, "Young's_modulus_in_GPa": 219}, "notes_on_the_results": {"notes": ["Elastic constants in GPa (atoms relaxed under strains of about 1%): C₁₁ = 304, C₁₂ = 100, C₄₄ = 75.7.", "A polycrystal, by Hill's mean: bulk modulus 168 GPa, shear modulus 85.3 GPa, Young's modulus 219 GPa, Poisson's ratio 0.28."]}, "run_times": {"this_calculation": ["Our DFT code, LDA relaxation in a fixed cell for the elastic constants, 2 runs (3 atoms, 7×7×7 k-mesh, 4 steps): 7 s each on 4 vCPUs (AMD EPYC)."]}}